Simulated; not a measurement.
{"formula": "CsBa2Ta3O10", "space_group": "P4/mmm", "property": "point defect", "of": {"defect": "interstitial O"}, "method": {"name": "HSE06 supercell at one k-point, with the atoms held where r²SCAN left them after a search in PBEsol, and corrected for its size", "program": "VASP 6.6.1, with our DFT code for the band gap and the permittivities, and pydefect 0.10.1 for the correction"}, "notes": ["Charges from +2 to −2 were calculated, in a supercell of 128 atoms whose images lie 11.2 Å apart. There, at one mean-value k-point, away from Γ, VASP relaxed 18 defect structures with PBEsol, and then, with r²SCAN, the best at each charge that the defect held. A relaxation stops, often at its first step in the second functional, once it is predicted to gain under 4 meV more in the first or 8 meV in the second, and that gain is counted. One that runs out of steps may have up to 50 meV left. The size correction (after Kumagai and Oba) uses a static permittivity of 15 to 35 by axis.", "Each charge's spin was chosen at a k-point that splits degenerate levels, and in PBEsol unless another came close there, so a higher one may be the true one. Only its likeliest places were calculated, so a lower one may have been missed. Only the nearest neighbours are listed, so longer bonds may be left out.", "In such a compound of Ta, HSE06's gap may be too wide as well as too narrow, and the levels' depths err with it.", "The remaining notes are on the crystal's structure and ground state.", "The gap in r²SCAN is typically 20 to 30% too narrow, by our tests."], "caution": "Some of these results are doubtful; see the notes after them.", "structure": {"cell": {"a": 3.963, "c": 15.901}, "sites": [["Cs", "1a", 0, 0, 0], ["Ba", "2g", 0, 0, 0.3566], ["Ta", "1d", 0.5, 0.5, 0.5], ["Ta", "2h", 0.5, 0.5, 0.2109], ["O", "2e", 0, 0.5, 0.5], ["O", "2h", 0.5, 0.5, 0.1001], ["O", "2h", 0.5, 0.5, 0.376], ["O", "4i", 0, 0.5, 0.2357]], "relaxed_in": "r²SCAN", "starting_structure": "a calculated one, made by putting other elements into a structure from the Materials Project or the Crystallography Open Database and relaxing it with the learned potential PET-OMat"}, "values": {"host_band_gap_eV": 3.38, "stable_charges": [2, 1, 0, -2], "transition_levels": [{"charges": "+2/+1", "above_valence_band_eV": 0.65, "below_conduction_band_eV": 2.73}, {"charges": "+1/0", "above_valence_band_eV": 1.51, "below_conduction_band_eV": 1.87}, {"charges": "0/-2", "above_valence_band_eV": 3.07, "below_conduction_band_eV": 0.31}]}, "ground_state": {"method": "r²SCAN", "program": "our DFT code", "energy_above_hull_meV_per_atom": 0, "magnetic_order": "none"}, "notes_on_the_results": {"notes": ["VASP then ran HSE06 on five of the defect's structures and on the perfect cell, with the atoms held. Those are the states that were stable in r²SCAN or might become so, and the hybrid hasn't tested any other charge. The valence-band top is the perfect cell's highest level, moved by r²SCAN's step from its k-point to the true top, and the gap of 3.4 eV is HSE06's by our DFT code. These values leave out spin–orbit coupling, which hardly changes the ground state's gap.", "As the Fermi level rises through the gap, the defect's charge goes from +2 to +1, then 0, then −2. (+2/+1) lies 0.65 eV above the valence-band top and 2.73 eV below the conduction-band bottom. (+1/0) lies 1.51 eV above the valence-band top and 1.87 eV below the conduction-band bottom. (0/−2) lies 3.07 eV above the valence-band top and 0.31 eV below the conduction-band bottom. It takes more than one electron at once (negative U), and there the charge −1 lies 0.72 eV higher.", "Counting from the valence-band top, the study from r²SCAN's energies, in the same gap, has (+2/+1) at 0.68 eV; (+1/0) at 1.46 eV; (0/−2) at 2.90 eV.", "At a charge of −2, it has 2 Ta at 2.02 Å, 1 O at 2.29 Å and 2 Cs at 2.91 Å. At a charge of 0, it has 1 O at 1.50 Å, and one O atom has moved 0.7 Å away from it. At a charge of +1, with one unpaired electron and 96% of the atoms' spin on two O, it has 1 O at 1.35 Å. At a charge of +2, with two unpaired electrons and 92% of the atoms' spin on two O, it has 1 O at 1.25 Å.", "At a charge of +2, HSE06 leaves a force of 2.7 eV/Å, net of any in the perfect cell, on an atom, so that state might gain up to some tenths of an eV by relaxing."], "on_the_method": {"known_error": "This sort of defect wasn't checked systematically, but donors' levels deeper than 0.1 eV were 0.3 eV from measured ones on average, and anion vacancies' 0.5 eV."}}, "run_times": {"this_property": ["Our DFT code, HSE06 single point with band energies (16 atoms, 36 k-points, bands at 3 k-points): 77 s on 16 vCPUs (Intel Xeon).", "Our DFT code, r²SCAN single point with band energies (16 atoms, 98 k-points, bands at 4 k-points): 19 s on 4 vCPUs (Intel Xeon).", "Our DFT code, r²SCAN DFPT Γ-point phonons, permittivity and Born charges with their ground state (16 atoms, 64 k-points, further k-points of its own for the field's response): 50 s on 16 vCPUs (Intel Xeon).", "pydefect, finite-size charge corrections, 21 runs: 2 to 4 s each on 4 vCPUs, summing to 60 s.", "Its runs, timed or not, include those on the perfect crystal, and the semilocal search for the defect's structures."]}}